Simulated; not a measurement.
{"formula": "ZrP2O6F2", "space_group": "P-3m1", "property": "lattice thermal conductivity", "of": {"temperature_K": 300}, "method": {"name": "the phonons' Boltzmann equation with three-phonon, four-phonon and isotope scattering, and wave-like tunnelling between branches, on forces from r²SCAN+rVV10", "program": "The DFT code, phono3py 4.13 and FourPhonon 1.3, with our own scripts for the force constants", "known_error": "In our tests near 300 K, some in PBEsol, crystals that were too anharmonic for this method or had imaginary modes came out at 0.3 to 4 times the measured value."}, "notes": ["The crystal is taken as perfectly ordered, and any mixing of its elements on one kind of site, as in a solid solution, would usually lower the conductivity, and greatly if their masses differ widely.", "Wavevectors q are in the reciprocal axes of the conventional cell.", "The remaining notes are on the crystal's structure and ground state.", "The gap in r²SCAN+rVV10 is typically 20 to 30% too narrow, by our tests."], "caution": "Some of these results are doubtful; see the notes after them.", "structure": {"cell": {"a": 5.464, "c": 5.695}, "sites": [["Zr", "1a", 0, 0, 0], ["P", "2d", "1/3", "2/3", 0.2771], ["O", "6i", 0.1796, 0.8204, 0.2067], ["F", "2d", "1/3", "2/3", 0.549]], "relaxed_in": "r²SCAN+rVV10", "starting_structure": "a calculated one, made by putting other elements into a structure from the Materials Project or the Crystallography Open Database and relaxing it with the learned potential PET-OMat"}, "values": {"conductivity_W_per_m_K": null}, "ground_state": {"method": "r²SCAN+rVV10", "program": "dft", "energy_above_hull_meV_per_atom": 0, "magnetic_order": "none"}, "notes_on_the_results": {"notes": ["The conductivity isn't settled, since the calculation gives its phonons a mean width of 19.5% of their frequencies, counting none as over 100%, which is too wide for the method, whose limit is 8%. That width may be the method's error, since the crystal has stiff bonds, with phonons up to 1305 cm⁻¹, and where such bonds swing, as in a molecular ion, this method can overstate four-phonon scattering. Without four-phonon scattering, whose calculated rates are unsure once they are so high, the mean width would be 4.0%. The fitted force constants give no imaginary phonon.", "Much of the heat would pass by tunnelling between modes, which this method overestimates in a crystal of weakly bound layers, chains or molecules. The solution itself came to 1.20 W/(m K), as a mean over directions. That and the figures below may be far off, and count as no values. In our tests, crystals that were too anharmonic mostly came out at 0.4 to 0.9 times their measured conductivities, but CuI at 4 times. The force constants were fitted to the forces in 92 randomly displaced supercells, with Born charges found by perturbation theory with r²SCAN.", "By direction, the solution came to 1.42 W/(m K) in the plane of a and b, and 0.75 along c. The lowest isn't settled, since much of it is tunnelling between modes, which this method overestimates across weakly bound layers or chains.", "The heat capacity is 2.05 MJ/(m³ K). In displacements as large as classical thermal motion's, the cubic forces are 14% of the harmonic ones. The strongest bonds set that figure, which says little of a loosely held atom. Over all the modes, most of which carry little heat, the phonons' widths are on average 19.5% of their frequencies, and would be 4.0% without four-phonon scattering. Four-phonon collisions make 47% of the scattering of those that carry the heat.", "Half of the heat is carried by phonons below 117 cm⁻¹, and nine tenths below 384, in a spectrum that reaches 1305 and whose widest gap runs from 598 to 890. Half is carried by free paths of over 1.1 nm, in modes that hold 5.7% of the heat capacity. Half is carried by phonons that are faster than 2.7 km/s, and half by those that live longer than 0.51 ps. These medians follow whichever modes still carry the heat, so more scattering can raise them.", "By frequency, in steps of 50 cm⁻¹ from zero, the shares of the heat are 10, 34, 17, 4, 5, 9, 7, 5, 0 and 2%, with 5% above 500. By branch, counted from the lowest at each wavevector, the first 6 carry 8, 5, 20, 6, 11 and 13%, and the other 27 together 38%.", "These are the 8 modes with the largest shares of the heat on this mesh of 729 wavevectors, each with its number of equivalent wavevectors, its frequency, speed and lifetime, and their joint share: branch 5 at q = (1/9, 0, 1/9), ×6, 57 cm⁻¹, 6.1 km/s, 1.0 ps, 2.5%; branch 1 at q = (1/9, 0, 0), ×6, 21 cm⁻¹, 2.7 km/s, 4.2 ps, 2.5%; branch 3 at q = (1/9, 2/9, 1/3), ×12, 83 cm⁻¹, 3.9 km/s, 1.5 ps, 2.2%; branch 3 at q = (1/9, 1/9, 1/9), ×12, 58 cm⁻¹, 3.8 km/s, 1.4 ps, 2.1%; branch 3 at q = (1/9, 0, 0), ×6, 34 cm⁻¹, 3.4 km/s, 1.6 ps, 1.5%; branch 3 at q = (1/9, 1/3, 4/9), ×12, 94 cm⁻¹, 3.8 km/s, 1.1 ps, 1.4%; branch 3 at q = (1/9, 2/9, 2/9), ×12, 78 cm⁻¹, 3.7 km/s, 1.1 ps, 1.3%; branch 3 at q = (1/9, 1/3, 1/3), ×12, 91 cm⁻¹, 3.6 km/s, 1.1 ps, 1.3%. The modes nearest Γ also stand for the longer waves that the mesh misses, so their shares, and those of the lowest frequencies, depend on the mesh. The four-phonon rates are sampled at random, so the lifetime and share of a mode that is scattered mostly that way can be far off.", "It would be 123% higher without four-phonon scattering, the same with one isotope of each element, and the same by relaxation times. The rise without four-phonon scattering is more than those collisions' share suggests, partly since it rests on modes with little other scattering, which are sampled coarsely. Tunnelling between modes gives 53% of it, or 0.64 W/(m K), which is left out of the shares of the heat above. Our own correction for the longest sound waves, which phono3py's mesh samples poorly, gives 2% of the conductivity. In grains of 100 nm, whose walls scatter every phonon, it is 1.18 W/(m K), or 98% as much. That includes 0.64 W/(m K) of tunnelling, which was calculated again with the walls' scattering added to the modes' widths. Of the heat in those grains, tunnelling aside, half is carried below 118 cm⁻¹ and nine tenths below 384, and the lowest three branches carry 32%. Tunnelling isn't calculated again for the mean values without four-phonon scattering and with one isotope of each element, but is held at 0.64 W/(m K).", "By the fitted force constants, the lowest optical mode at Γ is 23 cm⁻¹, with 78% of its kinetic energy on O and 14% on F; and the lowest mode of the waves that double the cell, at L, is 27 cm⁻¹, with 33% of its kinetic energy on F, 31% on Zr and 29% on O. Under 40 cm⁻¹ the fit can be off by tens of cm⁻¹, and can hide a weak instability. A mode can be low because its atoms are heavy, so these shares needn't show which atom is held most loosely.", "At 300 K its phonons are strongly damped. Heat then also shifts their frequencies, which is left out, and can change the value by a third or more. The widths and the four-phonon share may be too high, and the conductivity too low, since the crystal has stiff bonds, with phonons up to 1305 cm⁻¹, and where such bonds swing, as in a molecular ion, this method can overstate four-phonon scattering.", "In its harmonic spectrum, by frozen waves, a mode at Γ or on the zone's boundary is too soft, beside the calculation's noise, to be sure of its frequency or that it's real.", "The remaining notes are on the crystal's structure and ground state.", "The crystal's relaxation moved far from the starting structure."]}, "run_times": {"this_property": ["Drawing of randomly displaced supercells: 1 s on 4 vCPUs (Intel Xeon).", "r²SCAN+rVV10 single point, 76 runs: from 6 s (44 atoms, 2×2×2 k-mesh) to 12 s (44 atoms, 12 k-points) on 16 vCPUs (AMD EPYC), summing to 11 min.", "r²SCAN+rVV10 single point, 20 runs: from 11 s (33 atoms, 12 k-points) to 17 s (44 atoms, 6 k-points) on 4 vCPUs (AMD EPYC), summing to 4.7 min.", "r²SCAN DFPT permittivity and Born charges with their ground state (11 atoms, 72 k-points, further k-points of its own for the field's response): 13 s on 16 vCPUs (AMD EPYC).", "phono3py and FourPhonon, phonon Boltzmann transport with three-phonon scattering and randomly sampled four-phonon processes, after a fit of force constants to given forces (11 atoms, 729 three-phonon q-points): 4.4 min on 16 vCPUs (AMD EPYC).", "Together these used 4.5 vCPU-hours."]}}